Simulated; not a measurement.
{"property": "how strain changes a point defect's energies", "host": "WC-type TaN", "formula": "TaN", "defect": "Co on a site of Ta", "symbol": "Co_Ta", "method": "Plane-wave PAW DFT, in a supercell of 96 sites with 5×5×4 k-points, Methfessel–Paxton smearing of 0.2 eV and the defect's own symmetry, at 0 K and without vibrations, dispersion or spin–orbit coupling. It started on that site and was rattled and relaxed, and no other site was searched. PBEsol relaxed the atoms to 0.005 eV/Å without strain, and to 0.01 at each strain of the series. r²SCAN and RPBE each moved the atoms again, without strain. Each method has its own lattice and elastic constants, and its cutoff's middle is 510 eV in PBEsol, 570 eV in r²SCAN and 510 eV in RPBE. Each relaxed cell was searched for lower electronic states of that symmetry. A strained one starts from the unstrained structure and magnetic order, so another form may come lower under strain. Dipoles come from the stress less the perfect supercell's, averaged over the defect's own symmetry.", "known_error": "On about 4×4×4 k-points the main method (PBEsol, or RPBE in Fe, Co and Ni) missed 63 measured volumes of solutes and vacancies in elemental metals by just over 25% of their mean size on average, with every clear sign right, which narrowly fails a mark that was set beforehand. It was worst in iron and for both vacancies that were checked, whose contractions came out about twice the measured ones. No compound was checked. The series' departures from straight lines depend on the k-mesh, and are unsure.", "definitions": "Strain and stress are positive in tension. The conventional cell's a lies along x and its b in the plane of x and y, and tensors are listed as xx, yy, zz, yz, xz and xy. The elastic dipole is minus the formation energy's slope in the strain, with the atoms' chemical potentials fixed. The relaxation volume is that energy's slope in the pressure, where 1 Å³ is 6.24 meV/GPa. It's the crystal's change of volume at a fixed number of sites. An atom's listed neighbours are only its nearest, and may leave out bonds that are over about a tenth longer. Under biaxial strain the crystal is a film on the named plane with a free face, and under uniaxial stress a bar along the named direction with free sides, both by linear elasticity.", "notes": ["In this host the slopes under biaxial strain or uniaxial stress may depend on the k-mesh. In three of eight repeats on a finer k-mesh in non-cubic metals, a single defect's slope under biaxial strain or uniaxial stress moved by 12 to 17%, while its volume held."], "host_crystal": {"space_group": "P-6m2", "a_b_c_Å": {"PBEsol": [2.924, 2.924, 2.871], "r²SCAN": [2.936, 2.936, 2.885], "RPBE": [2.964, 2.964, 2.913]}, "volume_per_atom_Å3": {"PBEsol": 10.63, "r²SCAN": 10.77, "RPBE": 11.08}, "bulk_modulus_GPa": {"PBEsol": 359, "r²SCAN": 356, "RPBE": 319}, "elastic_constants_in_PBEsol_GPa": {"C11": 666, "C12": 216, "C13": 156, "C33": 852, "C44": 254, "C66": 225}}, "structure_in_PBEsol": {"point_group_within_0.04_Å": "3m", "in_words": "One Co has 3 N at 2.05 Å, and lies 0.35 Å from a site of Ta, which in the perfect crystal has 6 neighbours at a mean 2.22 Å.", "nearest_atoms_Å": ["Co 0.00 0.00 0.00", "N 1.50 -0.86 1.10", "N -1.50 -0.86 1.10", "N 0.00 1.73 1.10"]}, "change_in_the_cell's_moment_μB": {"PBEsol": 0.0, "r²SCAN": 0.5, "RPBE": 0.0}, "guest's_moment_μB": {"PBEsol": 0.0, "r²SCAN": 1.4, "RPBE": 0.0}, "Bader_charges_and_volumes_in_PBEsol": "Co +0.36 e and 10.8 Å³; the perfect host's N -1.57 e and 9.6 Å³; the perfect host's Ta +1.57 e and 11.6 Å³", "elastic_dipole_eV": {"PBEsol": [-5.3, -5.3, -9.4, 0.0, 0.0, 0.0], "r²SCAN": [-3.3, -3.3, -10.0, 0.0, 0.0, 0.0], "RPBE": [-4.0, -4.0, -8.1, 0.0, 0.0, 0.0]}, "relaxation_volume_Å3": {"PBEsol": -2.9, "r²SCAN": -2.4, "RPBE": -2.6}, "slopes_of_the_formation_energy": {"meV_per_%_of_biaxial_strain": {"(0 0 1)": {"PBEsol": 72, "r²SCAN": 31, "RPBE": 52}}, "meV_per_%_of_strain_under_uniaxial_stress": {"[1 0 0]": {"PBEsol": 25, "r²SCAN": 11, "RPBE": 19}}}, "agreement_of_the_methods": "Each of the defect's volumes and slopes has 3 methods. Of the 3 that aren't close to zero, they agree on every sign, and their range is a median 57% of the largest size.", "series_in_PBEsol": {"hydrostatic_pressure": {"volume_change_%": [-1.5, 0.0, 1.5], "pressure_GPa": [5.57, 0.0, -5.19], "defect": {"change_in_formation_energy_meV": [-104, 0, 92], "mean_distance_from_Co_to_its_3_nearest_N_Å": [2.039, 2.048, 2.057]}}, "biaxial_strain_on_(0 0 1)": {"strain_%": [-2.0, -1.0, 0.0, 1.0, 2.0], "stress_GPa": [-17.87, -8.59, 0.0, 7.93, 15.24], "volume_change_per_unit_strain": 1.63, "defect": {"change_in_formation_energy_meV": [-200, -86, 0, 58, 89], "mean_distance_from_Co_to_its_3_nearest_N_Å": [2.018, 2.032, 2.048, 2.064, 2.081]}}, "uniaxial_stress_along_[1 0 0]": {"strain_%": [-1.0, 0.0, 1.0], "stress_GPa": [-6.01, 0.0, 5.63], "volume_change_per_unit_strain": 0.58, "defect": {"change_in_formation_energy_meV": [-29, 0, 22], "mean_distance_from_Co_to_its_3_nearest_N_Å": [2.042, 2.048, 2.053]}}}, "run_times": ["PBEsol relaxation, in the DFT code (96 atoms): 141 s on 32 vCPUs (AMD EPYC).", "PBEsol relaxation and search for lower states of the perfect supercell, in the DFT code (96 atoms): 102 s on 32 vCPUs (AMD EPYC).", "PBEsol relaxation and search for lower states, in the DFT code (96 atoms): 778 s on 32 vCPUs (Intel Xeon).", "PBEsol relaxations and searches for lower states under strain of the perfect supercell, in the DFT code, 3 runs (96 atoms): 244 to 500 s each on 32 vCPUs (AMD EPYC).", "PBEsol relaxations and searches for lower states under strain, in the DFT code, 3 runs (96 atoms): 1,870 to 3,942 s each on 32 vCPUs (Intel Xeon).", "PBEsol relaxations and searches for lower states under strain, in the DFT code, in which at least one calculation stopped for want of memory (96 atoms): 1,625 s on 32 vCPUs (AMD EPYC 9755).", "r²SCAN relaxation and search for lower states of the perfect supercell, in the DFT code (96 atoms): 177 s on 32 vCPUs (AMD EPYC).", "r²SCAN relaxation and search for lower states, in the DFT code (96 atoms): 1,337 s on 32 vCPUs (AMD EPYC 9755).", "RPBE relaxation and search for lower states of the perfect supercell, in the DFT code (96 atoms): 99 s on 32 vCPUs (AMD EPYC).", "RPBE relaxation and search for lower states, in the DFT code (96 atoms): 1,330 s on 32 vCPUs (AMD EPYC 9755)."]}